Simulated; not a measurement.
{"material": "amorphous Zr₅₀Ti₃₃W₁₇ oxide", "nominal_atomic_percent": {"O": 68.45, "Ti": 10.41, "W": 5.36, "Zr": 15.77}, "how_its_cells_were_made": "The learned potential PET-MAD-S 1.6 cooled 6 melts of about 102 atoms (starting temperature 3300 to 4100 K) at 73 to 91 K/ps, with its pressure corrected to DFT's, to 45% of their starting temperature, and then to 300 K in a few ps. VASP, in r²SCAN+rVV10 without spin, then relaxed each glass's atoms and volume at 0 K. Springs kept the hot anions from pairing. So fast a quench leaves more disorder than a real glass has, and the composition may really crystallise or unmix.", "cell": "Number 1 of 6. One cell's values scatter about the glass's.", "atoms_in_the_cell": {"O": 69, "Ti": 11, "W": 5, "Zr": 16}, "structure": {"method": "A learned potential's quench, last relaxed in r²SCAN+rVV10 by our DFT code.", "cubic_cell_side_angstrom": 10.895, "positions_angstrom": {"O": [[1.17, 6.77, 0.01], [8.08, 3.57, 1.7], [5.28, 9.78, 1.04], [9.96, 1.58, 5.35], [5.94, 7.21, 5.33], [0.47, 2.44, 10.11], [2.42, 4.65, 9.26], [7.87, 10.08, 1.5], [0.45, 4.7, 5.04], [5.75, 9.8, 6.55], [1.71, 8.61, 8.58], [9.07, 3.82, 4.26], [3.09, 9.63, 6.13], [9.66, 5.46, 1.79], [4.84, 9.76, 3.91], [10.85, 9.32, 6.47], [3.02, 1.44, 0.18], [1.58, 5.95, 2.65], [2.58, 5.74, 6.79], [1.73, 0.77, 5.77], [7.43, 10.56, 4.11], [4.34, 7.47, 7.52], [5.39, 10.71, 9.48], [7.76, 4.99, 6.12], [1.3, 2.57, 3.56], [10.05, 9.06, 3.75], [9.41, 0.99, 2.71], [4.08, 5.1, 3.65], [10.08, 8.38, 9.45], [10.74, 10.32, 0.01], [8.36, 6.57, 10.74], [2.68, 0.41, 8.91], [10.16, 3.79, 7.05], [6.79, 4.42, 10.69], [9.33, 8.14, 1.46], [9.55, 4.59, 9.67], [4.1, 2.66, 2.49], [0.16, 0.27, 8.61], [3.83, 7.31, 1.88], [8.3, 8.82, 5.68], [5.6, 1.9, 10.84], [0.42, 6.03, 8.45], [9.72, 6.76, 6.63], [7.57, 9.34, 10.16], [5.02, 5.14, 8.56], [6.62, 5.54, 2.69], [7.44, 6.69, 8.26], [2.68, 9.22, 0.0], [4.55, 4.72, 0.72], [4.42, 1.37, 5.21], [2.8, 3.63, 5.38], [5.94, 7.33, 0.09], [6.62, 8.26, 2.56], [6.32, 0.91, 2.04], [6.52, 3.02, 3.6], [1.98, 3.67, 1.22], [7.24, 1.29, 5.87], [1.65, 2.87, 7.51], [0.8, 8.74, 1.77], [3.69, 6.77, 10.24], [3.5, 7.37, 4.7], [5.15, 4.24, 6.21], [4.46, 2.35, 8.37], [0.94, 1.02, 1.38], [2.82, 0.46, 3.07], [8.31, 10.52, 7.63], [8.24, 0.91, 10.3], [0.69, 7.3, 4.7], [9.2, 6.46, 4.08]], "Ti": [[4.44, 8.32, 6.02], [5.44, 5.66, 10.26], [3.22, 0.15, 4.8], [9.52, 4.98, 5.8], [0.96, 8.59, 10.81], [1.17, 0.89, 10.32], [8.58, 4.79, 0.28], [7.62, 8.19, 0.72], [8.36, 5.03, 3.09], [4.23, 8.32, 0.45], [6.8, 0.19, 0.09]], "W": [[2.24, 2.08, 2.16], [10.07, 8.16, 5.4], [6.19, 10.1, 2.78], [7.34, 10.4, 6.12], [4.26, 1.17, 9.68]], "Zr": [[5.98, 3.28, 1.54], [0.49, 3.98, 8.77], [0.71, 2.68, 5.65], [4.73, 3.22, 4.51], [3.45, 3.95, 7.42], [2.62, 5.55, 0.95], [2.25, 5.63, 4.69], [9.36, 6.64, 8.86], [9.31, 10.3, 9.34], [10.74, 7.07, 2.63], [6.21, 5.92, 6.95], [8.42, 1.86, 4.15], [5.16, 6.8, 3.45], [1.57, 10.3, 7.43], [10.01, 10.19, 2.0], [2.39, 6.72, 8.56]]}}, "density": {"method": "The volume that VASP's r²SCAN+rVV10 gave after the learned potential's quench.", "known_error": "It was 4% from the measured density (root mean square) in 45 oxide glasses and dense films.", "g_per_cm3": 5.15}, "thermal_conductivity": {"method": "Calculated by the harmonic theory of Allen and Feldman, in r²SCAN+rVV10 without spin, by our plane-wave PAW DFT code. That relaxed the cell's atoms again at its volume, to 0.003 eV/Å, and found its force constants by perturbation theory, at 500 eV and Γ. They were interpolated to 4×4×4 wavevectors, with the long-ranged forces of the Born charges. A mode's diffusivity sums its couplings to the others by the heat flux, and we gave that sum's delta function a Gaussian's standard deviation of 1.2 meV, which is four spacings of the lower half of the modes. The modes have Bose–Einstein statistics, and the structure is frozen at every temperature. Anharmonicity, the long free paths of sound waves, any electrons' heat and a film's interfaces are left out.", "known_error": "It usually reads low, and it failed its check on films. For about 55 bulk oxide glasses at room temperature, it gave a median 0.8 of the measured value, and 0.65 to 1.1 for eight in ten. About a quarter of those were measured as diffusivities, which we multiplied by our own heat capacities. For 19 oxide and nitride films the median was 0.8 too, but that range was 0.5 to 1.6, and it predicted the changes between one laboratory's films no better than assuming none. In–Zn and In–Ga–Zn oxides read 0.45 to 0.75, and no oxide of Hf or Zr could be checked. Other temperatures are nearly unchecked, and the cold values can be much lower still, as Si₃N₄'s was at 100 K.", "at_300_k_w_per_m_k": 0.884, "along_x_y_and_z_at_300_k_w_per_m_k": [0.948, 0.79, 0.913], "by_temperature_w_per_m_k": {"100 K": 0.412, "150 K": 0.589, "200 K": 0.719, "250 K": 0.814, "300 K": 0.884, "400 K": 0.972, "500 K": 1.02, "600 K": 1.05}}, "dielectric_response": {"method": "Perturbation theory in r²SCAN+rVV10 by our DFT code, on a shifted 2×2×2 mesh, with the ions' part from the harmonic modes at Γ. One soft mode can dominate that part in a cell.", "known_error": "These weren't themselves checked against measurements. In 356 oxide cells both constants were a median 2% above those of a method in VASP, whose static constant erred by about 25% against measured oxides. That one was 1.6 to 1.8 times too high for five of nine films with much La or Zr, and only 0.4 to 0.6 of the four highest measured constants, those of Nb₂O₅, SrTa₂O₆, LaLuO₃ and a bismuth borate.", "electronic_dielectric_constant": 4.7, "static_dielectric_constant": 22.4, "mean_born_charges_e": {"O": -2.49, "Ti": 4.66, "W": 6.44, "Zr": 5.5}}, "run_times": ["r²SCAN+rVV10 relaxation, perturbation theory with a field and Allen–Feldman sums in our DFT code (101 atoms): 664 s on 16 vCPUs (AMD EPYC)."]}